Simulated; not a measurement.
{"formula": "Au2ZrTe3", "space_group": "C2/m", "property": "electric field gradients and quadrupole couplings", "method": {"name": "r²SCAN+rVV10", "program": "dft", "known_error": "These runs use's own PAW data, which differ from the ground state's."}, "notes": ["The gradients are for atoms at rest. Vzz is the tensor's principal value of largest size. A coupling is the size of eQVzz/h, for the isotope's tabulated quadrupole moment Q (Stone, IAEA, INDC(NDS)-0833, 2021). A site's number counts its element's sites in the structure's order.", "Spin–orbit coupling is left out, which can move the gradients at and beside Au and Te. In our tests it moved some heavy elements' by next to nothing, and Bi's in Bi₂Se₃ by over half.", "The remaining notes are on the crystal's structure and ground state.", "Without spin–orbit coupling, a narrow gap in r²SCAN+rVV10 of a compound of Sb, Te, Hg or Tl can be too wide as well as too narrow."], "structure": {"cell": {"a": 20.698, "b": 4.2, "c": 7.523, "beta": 96.21}, "sites": [["Au", "4i", 0.0491, 0, 0.1515], ["Au", "4i", 0.296, 0, 0.5453], ["Zr", "4i", 0.354, 0, 0.9363], ["Te", "4i", 0.0923, 0, 0.8212], ["Te", "4i", 0.246, 0, 0.1948], ["Te", "4i", 0.4244, 0, 0.6238]], "relaxed_in": "r²SCAN+rVV10", "starting_structure": "a guess, made by putting other elements into another crystal's structure, and relaxing or resizing it with learned potentials"}, "values": {"sites": {"Au1": {"Vzz_1e21_V_per_m2": 17.0, "asymmetry": 0.5, "Vzz_axis": "towards a neighbouring Te", "isotope": "197Au", "quadrupole_coupling_size_MHz": 225, "highest_NQR_line_MHz": 117}, "Au2": {"Vzz_1e21_V_per_m2": -23.6, "asymmetry": 0.15, "Vzz_axis": "at 24° to its shortest bond (to Te)", "isotope": "197Au", "quadrupole_coupling_size_MHz": 313, "highest_NQR_line_MHz": 157}, "Zr": {"Vzz_1e21_V_per_m2": -3.25, "asymmetry": 0.48, "isotope": "91Zr", "quadrupole_coupling_size_MHz": 13.8, "highest_NQR_line_MHz": 3.98}, "Te1": {"Vzz_1e21_V_per_m2": 31.4, "asymmetry": 0.31}, "Te2": {"Vzz_1e21_V_per_m2": 21.0, "asymmetry": 0.64}, "Te3": {"Vzz_1e21_V_per_m2": -26.4, "asymmetry": 0.53}}}, "ground_state": {"method": "r²SCAN+rVV10", "program": "dft", "energy_above_hull_meV_per_atom": 26, "magnetic_order": "none"}, "notes_on_the_results": {"notes": ["By Löwdin's projections in the DFT code, Au1's d orbitals hold 9.68 electrons, and dxy + dx²−y² − (dxz + dyz)/2 − dz² is +0.02, with z along the axis of Vzz; Au2's d orbitals hold 9.75 electrons, and dxy + dx²−y² − (dxz + dyz)/2 − dz² is +0.06, with z along the axis of Vzz. These counts move charge from anions to cations, so they compare only between sites with like neighbours, and to about 0.03 electron. A positive imbalance makes Vzz more positive, but uneven p orbitals, which aren't counted, often outweigh it.", "The gradient at Au1 and Au2 is less sure than the known error says. Those of linear gold(I) were 11 to 38% too small, and those of square-planar gold(III) up to 1.9 mm/s off, most of all where the measured one is near zero."]}, "run_times": {"this_property": ["r²SCAN+rVV10 single point with electric field gradients (12 atoms, 135 k-points): 51 s on 4 vCPUs (Intel Xeon).", "r²SCAN+rVV10 single point (12 atoms, 135 k-points): 21 s on 16 vCPUs (AMD EPYC).", "Together these used 9.0 vCPU-minutes."]}}